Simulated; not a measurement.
{"material": "amorphous SiO₂/largely crystalline HfO₂ with an oxide layer of 75% Zr and 25% Ge", "family": "dipole layers between amorphous silica and largely crystalline hafnia", "design": {"dopant": "Zr", "codopant": "Ge", "share": 25}, "added_cations_1e14_per_cm2": {"Ge": 1.81, "Zr": 5.44}, "method": "Learned potentials made this structure. NEP89 quenched the two films, and PET-MAD relaxed them, and then, with every mass set to 25 u, melted the middle of the stack at 5000 K, held it at 3200 K for 4.5 ps, cooled it to 1400 K in 9 ps and then to 100 K, and relaxed it. r²SCAN at 500 eV (PAW, Γ point, dipole correction) then relaxed it for up to 12 steps, towards 0.12 eV/Å. Atoms tagged 0 stayed where the potentials put them, and those tagged 2 moved as one body. The undoped stacks' and crystalline oxides' values were calculated beforehand in the DFT code, with the same PAW files. A threshold shift is the vacuum step of a blank, which is the same stack with a layer of HfO₂, less this stack's.", "check_against_measurements": "This method missed its check: for six elements, differences between mean shifts were 0.32 V off, where 0.25 was allowed and predicting no change gives 0.44. That supports a large change's direction, and not its size. The other quantities are unchecked. No measured shift was compared for Ge. No measured shift was compared for Zr.", "limits": "There is no silicon channel, gate metal or fixed charge, and the layer was put at the interface by hand. The potentials have no explicit long-range electrostatics. PET-MAD's energies favour large dipoles more than r²SCAN's do, so it probably exaggerates differences between layers. The slab's free faces can set its gap. The melt's height is fixed by an assumed volume for each oxide, which the added thickness mostly repeats.", "note": "This is one small glass. Its step scatters from glass to glass by 0.6 to 1.2 V, depending on the layer, so only the mean of many is a prediction. A state's shares are as the DFT code divides it among the atoms, and another division would give other shares.", "zero_of_the_shifts": "The blank only adds HfO₂ to HfO₂, which should shift nothing, yet its vacuum step lies 0.26 ± 0.05 V from that of the stack with no layer, for an unknown cause. So the zero of these shifts is unsure by about that much, and those from the blank were mostly more negative than the measured ones. This layer's mean shift is negative from the blank and positive from the stack with no layer, so the calculation doesn't show which way it moves a threshold.", "threshold_shift_of_all_cells_V": {"mean": -0.097, "standard_error": 0.07, "cells": 127, "mean_from_the_stack_with_no_layer": 0.168}, "r2SCAN": {"vacuum_step_hafnia_less_silica_eV": -1.52, "slab_gap_eV": 3.708, "highest_filled_state_shares": {"O": 0.94, "Si": 0.0, "Hf": 0.05, "Zr": 0.0, "Ge": 0.0}, "lowest_empty_state_shares": {"O": 0.37, "Si": 0.0, "Hf": 0.22, "Zr": 0.41, "Ge": 0.0}, "threshold_shift_V": 0.554, "largest_force_left_eV_per_angstrom": 0.071, "dopants": {"Ge": {"effective_coordination_number": 4.33, "oxygen_bond_angstrom": 1.79, "share_of_its_oxygens_on_Si": 0.33, "share_of_its_oxygens_on_Hf": 0.44}, "Zr": {"effective_coordination_number": 4.37, "oxygen_bond_angstrom": 2.04, "share_of_its_oxygens_on_Si": 0.27, "share_of_its_oxygens_on_Hf": 0.62}}, "Si_O_Si_bridges": 43, "oxygens_on_one_Si": 10, "O_O_bonds": 0}, "HSE06_on_that_structure": {"vacuum_step_hafnia_less_silica_eV": -1.647, "slab_gap_eV": 4.789}, "structure_from_the_learned_potentials": {"cell_angstrom": [10.5, 10.5, 29.0], "elements": "O Si Si Si O O O Si O O O O O O O Si O O Si Si O O Si O O Si O O Si O Si O Si O Si O O O Si O O O O O Si Si O O O Si O O O O Si O O Si O O O O O Si O Si O Si Si Si O O O O Hf O O O Hf Hf O Hf O Hf Hf O O Hf O O O O Hf O O O O Hf Hf O O O Hf O O Hf O O O O Hf O Hf Hf O O Hf Hf Hf O O O O O O O O O Hf O O Hf Hf Hf Hf O O O O Hf O O O O O O Zr O Zr O Zr O Ge O Zr O O Zr O O O O O Ge Zr O O O", "tags": "000101011001010100111011011100010111100000010000100101010111101011000101121212111112222212121112122222221121222112121211212212111121221211222111111111111111111111111111", "positions_angstrom": [[7.743, 0.365, 5.54], [9.655, 6.299, 8.158], [7.18, 1.645, 6.415], [8.498, 6.612, 10.98], [1.966, 5.513, 5.742], [4.16, 9.514, 16.047], [10.245, 7.582, 7.373], [2.845, 9.603, 10.211], [1.82, 0.19, 10.879], [6.762, 8.245, 5.345], [7.498, 1.3, 7.993], [10.086, 9.788, 9.999], [8.402, 5.485, 7.508], [5.784, 0.496, 12.381], [0.429, 5.288, 8.08], [0.602, 10.086, 13.866], [3.124, 0.401, 6.766], [3.268, 7.054, 7.504], [1.988, 7.138, 11.774], [2.43, 4.146, 11.321], [7.022, 6.303, 10.436], [9.973, 4.476, 5.788], [5.596, 6.876, 10.917], [5.676, 8.41, 11.439], [5.882, 6.712, 7.332], [3.225, 3.431, 14.175], [8.496, 8.17, 11.456], [6.98, 10.231, 10.14], [1.796, 0.036, 7.636], [5.55, 1.588, 6.215], [4.544, 6.226, 8.091], [2.919, 8.184, 10.958], [3.195, 3.532, 8.182], [9.438, 6.613, 9.682], [0.065, 2.304, 12.479], [2.132, 9.628, 13.846], [0.54, 1.258, 13.807], [1.057, 1.199, 8.53], [6.973, 10.341, 8.542], [4.412, 6.795, 5.206], [4.245, 4.676, 7.708], [9.366, 8.758, 5.354], [4.045, 2.17, 8.291], [5.161, 6.014, 12.184], [7.913, 9.271, 5.934], [8.308, 4.665, 6.11], [7.144, 5.593, 5.307], [2.264, 9.379, 8.681], [0.521, 7.754, 11.599], [2.872, 6.86, 5.926], [5.365, 10.351, 8.184], [4.636, 6.563, 9.655], [7.734, 9.245, 7.583], [4.271, 10.306, 10.412], [6.051, 6.814, 5.721], [10.153, 1.61, 11.054], [7.751, 3.126, 6.084], [9.917, 8.904, 11.372], [2.527, 6.998, 13.28], [1.981, 5.672, 11.134], [1.249, 3.244, 11.943], [1.903, 3.441, 7.17], [9.452, 3.105, 13.279], [0.908, 4.65, 6.647], [3.452, 4.004, 12.638], [5.686, 9.995, 11.126], [0.64, 10.018, 6.665], [0.274, 8.526, 6.174], [4.538, 0.976, 7.333], [0.5, 0.659, 10.037], [1.712, 7.989, 5.536], [10.056, 9.826, 12.681], [8.797, 0.183, 19.717], [2.171, 5.875, 21.973], [1.792, 2.743, 18.848], [10.144, 2.38, 21.766], [7.256, 3.538, 16.396], [2.172, 9.376, 21.976], [8.658, 4.199, 17.657], [5.827, 5.808, 19.21], [10.3, 2.615, 18.05], [9.546, 6.253, 19.748], [10.33, 6.44, 14.795], [3.638, 9.374, 23.373], [6.302, 0.631, 22.271], [7.417, 2.382, 21.974], [4.889, 5.88, 21.789], [6.302, 7.629, 22.272], [3.944, 1.966, 14.245], [4.932, 0.628, 23.746], [7.411, 5.656, 14.498], [7.748, 4.131, 23.79], [10.473, 9.437, 19.59], [4.823, 4.242, 18.222], [1.189, 3.957, 20.195], [7.414, 9.381, 21.976], [2.379, 7.096, 16.254], [3.637, 2.374, 23.373], [8.894, 2.379, 23.354], [10.186, 7.63, 23.721], [7.746, 0.632, 23.789], [10.143, 5.878, 21.766], [3.636, 5.874, 23.371], [4.889, 9.38, 21.79], [0.745, 7.607, 20.112], [3.58, 0.279, 17.578], [2.489, 7.624, 23.79], [2.53, 9.517, 18.832], [2.49, 4.124, 23.789], [4.933, 7.626, 23.747], [1.058, 0.624, 22.254], [5.122, 9.28, 18.447], [3.215, 8.163, 14.702], [1.057, 4.124, 22.252], [7.648, 2.411, 18.629], [2.489, 0.624, 23.794], [3.611, 5.393, 17.133], [8.894, 5.878, 23.354], [7.109, 1.624, 16.658], [2.167, 4.17, 17.503], [10.188, 4.126, 23.722], [0.723, 0.873, 20.012], [10.185, 0.629, 23.722], [4.933, 4.128, 23.748], [6.189, 0.637, 20.182], [4.89, 2.381, 21.79], [10.128, 8.99, 17.602], [9.12, 4.22, 19.762], [5.438, 2.411, 19.416], [3.748, 6.619, 19.008], [2.172, 2.373, 21.976], [7.133, 9.482, 19.445], [1.057, 7.625, 22.252], [8.893, 9.379, 23.354], [9.375, 2.162, 19.831], [7.416, 5.88, 21.975], [5.515, 6.651, 17.208], [1.738, 3.375, 14.747], [7.747, 7.629, 23.788], [6.302, 4.13, 22.272], [10.142, 9.379, 21.766], [10.183, 5.995, 17.825], [3.51, 1.746, 19.246], [1.948, 1.354, 16.983], [4.031, 4.579, 15.147], [7.396, 9.983, 17.476], [5.64, 5.214, 13.872], [9.125, 0.965, 16.155], [0.432, 2.342, 15.864], [2.835, 3.714, 9.808], [0.333, 7.253, 16.41], [9.783, 3.963, 15.908], [8.998, 9.69, 16.351], [6.213, 4.111, 20.235], [3.891, 8.418, 19.775], [6.129, 3.318, 13.374], [6.063, 7.708, 20.142], [5.979, 8.344, 16.325], [9.01, 5.623, 12.115], [0.015, 9.379, 15.236], [7.983, 8.382, 15.727], [5.295, 1.452, 17.543], [6.446, 0.881, 14.952], [5.611, 1.677, 13.661], [9.166, 4.999, 13.995], [5.094, 7.438, 14.703], [7.705, 5.839, 18.524], [8.709, 8.118, 19.73]]}, "structure_after_r2SCAN": {"cell_angstrom": [10.5, 10.5, 29.0], "elements": "O Si Si Si O O O Si O O O O O O O Si O O Si Si O O Si O O Si O O Si O Si O Si O Si O O O Si O O O O O Si Si O O O Si O O O O Si O O Si O O O O O Si O Si O Si Si Si O O O O Hf O O O Hf Hf O Hf O Hf Hf O O Hf O O O O Hf O O O O Hf Hf O O O Hf O O Hf O O O O Hf O Hf Hf O O Hf Hf Hf O O O O O O O O O Hf O O Hf Hf Hf Hf O O O O Hf O O O O O O Zr O Zr O Zr O Ge O Zr O O Zr O O O O O Ge Zr O O O", "tags": "000101011001010100111011011100010111100000010000100101010111101011000101121212111112222212121112122222221121222112121211212212111121221211222111111111111111111111111111", "positions_angstrom": [[7.743, 0.365, 5.54], [9.655, 6.299, 8.158], [7.18, 1.645, 6.415], [8.462, 6.638, 10.946], [1.966, 5.513, 5.742], [4.085, 9.674, 15.845], [10.245, 7.582, 7.373], [2.813, 9.645, 10.209], [1.755, 0.207, 10.865], [6.762, 8.245, 5.345], [7.498, 1.3, 7.993], [10.013, 9.828, 9.947], [8.402, 5.485, 7.508], [5.734, 0.61, 12.301], [0.429, 5.288, 8.08], [0.584, 10.187, 13.721], [3.124, 0.401, 6.766], [3.268, 7.054, 7.504], [1.937, 7.19, 11.719], [2.345, 4.237, 11.233], [6.974, 6.337, 10.45], [9.973, 4.476, 5.788], [5.552, 6.935, 10.909], [5.632, 8.475, 11.422], [5.882, 6.712, 7.332], [3.155, 3.568, 14.068], [8.453, 8.182, 11.459], [6.97, 10.253, 10.137], [1.796, 0.036, 7.636], [5.55, 1.588, 6.215], [4.544, 6.226, 8.091], [2.914, 8.246, 10.979], [3.195, 3.532, 8.182], [9.399, 6.678, 9.652], [0.008, 2.397, 12.396], [2.096, 9.689, 13.641], [0.579, 1.349, 13.657], [1.057, 1.199, 8.53], [6.973, 10.341, 8.542], [4.412, 6.795, 5.206], [4.245, 4.676, 7.708], [9.366, 8.758, 5.354], [4.045, 2.17, 8.291], [5.08, 6.086, 12.17], [7.913, 9.271, 5.934], [8.308, 4.665, 6.11], [7.144, 5.593, 5.307], [2.264, 9.379, 8.681], [0.482, 7.836, 11.552], [2.872, 6.86, 5.926], [5.365, 10.351, 8.184], [4.611, 6.603, 9.642], [7.734, 9.245, 7.583], [4.229, 10.371, 10.382], [6.051, 6.814, 5.721], [10.105, 1.672, 10.987], [7.751, 3.126, 6.084], [9.849, 8.953, 11.326], [2.424, 6.991, 13.235], [1.944, 5.768, 10.991], [1.095, 3.423, 11.831], [1.903, 3.441, 7.17], [9.423, 3.133, 13.305], [0.908, 4.65, 6.647], [3.365, 4.069, 12.52], [5.648, 10.058, 11.09], [0.64, 10.018, 6.665], [0.274, 8.526, 6.174], [4.538, 0.976, 7.333], [0.448, 0.682, 10.008], [1.712, 7.989, 5.536], [9.97, 9.92, 12.602], [8.71, 0.389, 19.517], [2.075, 6.088, 21.774], [1.707, 2.926, 18.657], [10.048, 2.593, 21.567], [7.173, 3.704, 16.19], [2.076, 9.589, 21.776], [8.55, 4.395, 17.482], [5.737, 6.021, 19.027], [10.228, 2.776, 17.87], [9.455, 6.453, 19.553], [10.284, 6.6, 14.649], [3.542, 9.587, 23.174], [6.206, 0.844, 22.072], [7.321, 2.596, 21.775], [4.793, 6.094, 21.59], [6.206, 7.842, 22.072], [3.866, 2.095, 14.159], [4.836, 0.841, 23.547], [7.422, 5.839, 14.397], [7.652, 4.344, 23.591], [10.378, 9.639, 19.404], [4.752, 4.443, 18.038], [1.093, 4.143, 19.995], [7.318, 9.594, 21.777], [2.312, 7.264, 16.115], [3.541, 2.587, 23.174], [8.798, 2.592, 23.155], [10.091, 7.843, 23.522], [7.65, 0.845, 23.59], [10.047, 6.092, 21.567], [3.54, 6.088, 23.172], [4.793, 9.593, 21.591], [0.658, 7.814, 19.92], [3.516, 0.48, 17.347], [2.393, 7.837, 23.59], [2.459, 9.72, 18.596], [2.394, 4.338, 23.59], [4.837, 7.839, 23.547], [0.962, 0.838, 22.055], [5.047, 9.5, 18.253], [3.166, 8.26, 14.542], [0.962, 4.337, 22.052], [7.572, 2.616, 18.433], [2.393, 0.837, 23.595], [3.514, 5.587, 16.972], [8.798, 6.091, 23.154], [7.05, 1.789, 16.483], [2.087, 4.369, 17.341], [10.092, 4.339, 23.523], [0.646, 1.071, 19.828], [10.089, 0.842, 23.522], [4.837, 4.341, 23.548], [6.108, 0.854, 19.987], [4.794, 2.594, 21.591], [10.019, 9.164, 17.439], [9.026, 4.42, 19.571], [5.353, 2.627, 19.206], [3.671, 6.832, 18.815], [2.076, 2.586, 21.776], [7.045, 9.69, 19.263], [0.961, 7.839, 22.052], [8.797, 9.592, 23.155], [9.297, 2.364, 19.64], [7.32, 6.093, 21.775], [5.446, 6.857, 17.026], [1.658, 3.542, 14.61], [7.652, 7.842, 23.589], [6.206, 4.343, 22.073], [10.047, 9.592, 21.567], [10.102, 6.187, 17.65], [3.436, 1.944, 19.025], [1.863, 1.535, 16.774], [3.964, 4.713, 15.033], [7.339, 10.148, 17.291], [5.637, 5.343, 13.853], [9.056, 1.127, 15.953], [0.332, 2.486, 15.678], [2.799, 3.731, 9.77], [0.274, 7.44, 16.253], [9.733, 4.149, 15.797], [8.93, 9.856, 16.156], [6.126, 4.32, 20.042], [3.803, 8.64, 19.571], [6.066, 3.442, 13.309], [5.964, 7.917, 19.949], [5.92, 8.547, 16.129], [9.019, 5.599, 12.01], [0.006, 9.527, 15.113], [7.906, 8.591, 15.484], [5.233, 1.644, 17.345], [6.352, 0.98, 14.831], [5.522, 1.805, 13.556], [9.152, 5.103, 13.923], [5.044, 7.576, 14.539], [7.613, 6.037, 18.334], [8.609, 8.313, 19.556]]}, "run_times": ["melt and quench of 2 cells with the learned potential PET-MAD, 64 runs (168 atoms): 2,061 to 4,903 s each on 4 vCPUs (AMD EPYC, Intel Xeon).", "r²SCAN relaxation, 128 runs (168 atoms): 101 to 600 s each on 16 vCPUs (AMD EPYC, Intel Xeon).", "HSE06 single point, 4 runs (168 atoms): 434 to 776 s each on 16 vCPUs (AMD EPYC, Intel Xeon)."]}